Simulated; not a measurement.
{"formula": "Ba2In2O5", "space_group": "C2/c", "property": "surface energy and band edges", "of": {"face": "(2 0 -1)", "terminations": ["BaO2, with In at 0.72 Å beneath it as cut", "In, with O at 0.30 Å beneath it as cut"]}, "method": {"name": "r²SCAN on a slab", "program": "dft"}, "notes": ["The cut breaks 13.9 Ba–O (2.65 to 3.00 Å) and 6.9 In–O (2.10 to 2.18 Å) bonds per nm², for the two new faces together.", "The slab's two sides differ, so its energy and stress are their means, and any pair of numbers is in the order of the terminations.", "The slab is bare and stoichiometric. A learned potential (PET-OMat) chose its cut.", "The remaining notes are on the crystal's structure and ground state.", "The gap of an oxide of Zn, Cd, In or tetravalent Sn in r²SCAN is often half the real one."], "caution": "Some of these results are doubtful; see the notes after them.", "values": {"mean_surface_energy_J_per_m2": null, "ionisation_energy_eV": null, "electron_affinity_eV": null}, "structure": {"cell": {"a": 10.415, "b": 5.986, "c": 10.404, "beta": 113.13}, "sites": [["Ba", "4c", 0.25, 0.25, 0], ["Ba", "4e", 0, 0.2306, 0.25], ["In", "8f", 0.1385, 0.2297, 0.6383], ["O", "4a", 0, 0, 0], ["O", "4d", 0.25, 0.25, 0.5], ["O", "4e", 0, 0.7479, 0.25], ["O", "8f", 0.2011, 0.445, 0.2052]], "relaxed_in": "r²SCAN", "starting_structure": "a calculated one from the Materials Project", "slab": {"atoms": 54, "thickness_A": 15.5, "surface_cell": {"a": 5.99, "b": 10.09, "gamma": 72.7}}}, "ground_state": {"method": "r²SCAN", "program": "dft", "energy_above_hull_meV_per_atom": 34, "magnetic_order": "none"}, "notes_on_the_results": {"notes": ["As cut, the slab has an electric field inside, from a polar cut or from charge that passes between its sides, and it wasn't relaxed. Another termination of this face needn't have one. Such a field tilts a slab's levels, and makes its energy depend on its thickness. So its figures are unreliable, and none is given as a value.", "The remaining notes are on the crystal's structure and ground state.", "Another structure of this formula, one from the Materials Project in space group Ima2, lies 33 meV per atom below the crystal."], "on_the_method": {"known_error": "None applies, since it gives no value."}}, "run_times": {"this_property": ["The learned potential PET-OMat, first guess at the structure, which DFT may not use (18 atoms): 6 s on 4 vCPUs (AMD EPYC).", "The learned potential PET-OMat, screening and relaxations of candidate slabs, 3 runs (at most 128 atoms): from 2.0 min (1 face) to 9.4 min (15 faces) on 16 vCPUs (Intel Xeon), summing to 14 min.", "r²SCAN single point, 20 runs: from 8 s (36 atoms, 20 k-points) to 13 min (108 atoms, 30 k-points, cell with vacuum) on 16 vCPUs, summing to 40 min.", "r²SCAN single point, 2 runs (18 atoms): 23 s (40 k-points) and 27 s (48 k-points) on 4 vCPUs (Intel Xeon).", "r²SCAN relaxation in a fixed cell, 7 runs (cell with vacuum): from 40 s (54 atoms, 6 k-points, 5 steps) to 2.8 min (108 atoms, 6 k-points, 9 steps) on 16 vCPUs, summing to 13 min.", "r²SCAN single point with band energies, 3 runs (cell with vacuum): from 73 s (90 atoms, 8 k-points, bands at 18 k-points) to 14 min (108 atoms, 30 k-points, bands at 14 k-points) on 16 vCPUs, summing to 21 min.", "r²SCAN single point with band energies, 2 runs (18 atoms, bands at 1 k-point): 13 s (24 k-points) and 21 s (64 k-points) on 4 vCPUs (Intel Xeon).", "HSE06 single point, 4 runs: from 14 s (18 atoms, 64 k-points) to 5.0 min (72 atoms, 4 k-points, cell with vacuum) on 16 vCPUs, summing to 10 min.", "Together these used 26 vCPU-hours.", "These runs were for 4 cuts of its faces together."]}}